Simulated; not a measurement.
{"formula": "Pd4Cu5B", "space_group": "C2/m", "property": "relaxed structure and formation energy", "method": {"name": "r²SCAN", "program": "dft", "known_error": "On alloys and other crystals with few anions or none in our tests, it missed measured formation enthalpies by 0.05 eV per atom and volumes by 1.5% on average. Its competing phases and elements may have used any of our builds. Put on one zero, their energies agreed within 0.13 meV per atom in nine of ten, but about one magnetic run in fifty ended in another state."}, "notes": ["A learned potential took the relaxation's first steps, and DFT finished it. No distortion of lower symmetry was looked for, except any that an order of spins or orbitals brings, so the crystal may be unstable against one.", "The hull is built from a list of measured and predicted phases of these elements, in the same method. Most of those were relaxed by a learned potential and then loosely by DFT, which in a few left the potential's cell as it was.", "In our tests the cohesive energies of 22 transition metals missed by 0.4 eV per atom on average, and a compound carries its elements' errors in proportion.", "The states at the Fermi level are averaged over about 0.1 eV.", "A label such as Pd1 counts that element's sites, in the structure's order.", "The formation energy is relative to fcc Pd (ferromagnetic in r²SCAN, unlike the real metal; the moments lower that metal by about 10 meV per Pd atom), fcc Cu and α-rhombohedral B.", "Our list of phases has no other structure of this formula, so none was compared."], "structure": {"cell": {"a": 13.388, "b": 2.908, "c": 6.611, "beta": 99.03}, "sites": [["Pd", "4i", 0.1292, 0, 0.7127], ["Pd", "4i", 0.4393, 0, 0.6737], ["Cu", "2a", 0, 0, 0], ["Cu", "4i", 0.2216, 0, 0.3461], ["Cu", "4i", 0.3245, 0, 0.9637], ["B", "2c", 0, 0, 0.5]], "relaxed_in": "r²SCAN", "before_relaxation": {"source": "a calculated one from the Alexandria database", "space_group": "C2/m", "cell": {"a": 13.506, "b": 2.993, "c": 6.599, "beta": 98.37}, "sites": [["Pd", "4i", 0.1297, 0, 0.7106], ["Pd", "4i", 0.4403, 0, 0.6724], ["Cu", "2a", 0, 0, 0], ["Cu", "4i", 0.2205, 0, 0.3455], ["Cu", "4i", 0.3247, 0, 0.9655], ["B", "2c", 0, 0, 0.5]]}}, "values": {"formation_energy_eV_per_atom": -0.101, "energy_above_hull_meV_per_atom": 65, "cohesive_energy_eV_per_atom": 4.31, "band_gap_eV": 0.0, "states_at_fermi_level_per_eV_per_atom": 0.3, "unenhanced_sommerfeld_coefficient_mJ_per_K2_per_mol_of_atoms": 0.7, "density_g_per_cm3": 9.85, "volume_Å3_per_atom": 12.71, "magnetic_order": "none", "dimensions_of_bonding": 3, "is_polar": false, "nearest_neighbours_Å": {"Pd–B": 2.05, "Cu–Cu": 2.51, "Pd–Cu": 2.55}, "neighbours": {"Pd1": "1 B at 2.05 Å, 7 Cu at 2.55 to 2.89 Å and 6 Pd (4 at 2.91 and 2 at 2.96 Å)", "Pd2": "2 B at 2.09 Å (88° apart), 5 Cu (2 at 2.59, 2 at 2.62 and 1 at 2.64 Å) and 7 Pd (4 at 2.91, 2 at 2.96 and 1 at 3.02 Å)", "Cu1": "6 Pd (4 at 2.62 and 2 at 2.76 Å) and 6 Cu (4 at 2.74 and 2 at 2.91 Å)", "Cu2": "6 Cu (2 at 2.51, 2 at 2.52 and 2 at 2.91 Å) and 5 Pd (2 at 2.55, 2 at 2.59 and 1 at 2.89 Å)", "Cu3": "8 Cu at 2.51 to 2.91 Å and 4 Pd (2 at 2.58, 1 at 2.64 and 1 at 2.87 Å)", "B": "6 Pd (2 at 2.05 and 4 at 2.09 Å) [BPd₆ octahedron]"}, "lowest_mixture_of_other_formulas": [{"formula": "Pd3Cu3B", "space_group": "Fd-3m", "share_of_atoms": 0.7, "formation_energy_eV_per_atom": -0.189}, {"formula": "PdCu3", "space_group": "P4/mmm", "share_of_atoms": 0.16, "formation_energy_eV_per_atom": -0.102, "structure_is_from": "the Materials Project"}, {"formula": "Pd3Cu4", "space_group": "R-3", "share_of_atoms": 0.14, "formation_energy_eV_per_atom": -0.121, "structure_is_from": "Alexandria"}], "energy_above_that_mixture_meV_per_atom": 65}, "notes_on_the_results": {"notes": ["No lower state came from starting with parallel spins."]}, "run_times": {"relaxation_and_ground_state": ["The learned potential PET-MAD, first guess at the structure, which DFT may not use (10 atoms): 17 s on 4 vCPUs (AMD EPYC).", "r²SCAN single point, 2 runs (10 atoms): 18 s (288 k-points, light settings) and 19 s (80 k-points, spin-polarised) on 4 vCPUs (Intel Xeon).", "r²SCAN single point, 3 runs (10 atoms): from 13 s to 16 s (both of those: 288 k-points, spin-polarised, light settings) on 16 vCPUs, summing to 44 s.", "r²SCAN relaxation (10 atoms, 320 k-points, 8 steps): 24 s on 16 vCPUs (Intel Xeon).", "r²SCAN single point with band energies (10 atoms, 400 k-points, bands at 496 k-points): 30 s on 16 vCPUs (Intel Xeon).", "Together these used 30 vCPU-minutes."]}}